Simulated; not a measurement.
{"formula": "CaGa2As2", "space_group": "R-3m", "property": "band gap", "method": {"name": "HSE06, without phonons or spin–orbit coupling, but for the values that name the coupling", "program": "dft"}, "notes": ["The change that spin–orbit coupling makes to the gap is from HSE06 made self-consistent with it.", "Coordinates of k are in the reciprocal axes of the conventional cell."], "values": {"band_gap_eV": 0.4, "gap_type": "indirect", "valence_top_at": "zone-boundary point k = (0, 0, 1.5)", "conduction_bottom_at": "zone-boundary point k = (0.5, 0, 0.5)", "least_direct_gap_eV": 0.45, "least_direct_gap_at": "zone-boundary point k = (0, 0, 1.5)", "band_gap_with_spin_orbit_eV": 0.38, "least_direct_gap_with_spin_orbit_eV": 0.44}, "structure": {"cell": {"a": 3.988, "c": 24.962}, "sites": [["Ca", "3a", 0, 0, 0], ["Ga", "6c", 0, 0, 0.4513], ["As", "6c", 0, 0, 0.2563]], "relaxed_in": "r²SCAN", "starting_structure": "a calculated one from the Materials Project"}, "ground_state": {"method": "r²SCAN", "program": "dft", "energy_above_hull_meV_per_atom": 0, "band_gap_eV": 0.18, "magnetic_order": "none"}, "notes_on_the_results": {"on_the_method": {"known_error": "In our tests on 27 semiconductors to which it gave under 1 eV, HSE06 missed the measured gap by 0.2 eV on average."}}, "run_times": {"this_property": ["HSE06 single point with band energies, 2 runs (5 atoms, 196 k-points, bands at 3 k-points): 42 to 53 s each on 16 vCPUs.", "r²SCAN+SOC single point with band energies (5 atoms, 100 k-points, with a search for the band edges): 19 s on 16 vCPUs (AMD EPYC).", "HSE06+SOC single point with band energies, 2 runs (5 atoms, 196 k-points): 1.7 min (bands at 1 k-point) and 3.0 min (bands at 3 k-points) on 16 vCPUs (AMD EPYC).", "Together these used 1.8 vCPU-hours."]}}